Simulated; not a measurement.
{"reaction": "[B(OH)₃] + C₄H₆O₆ ⇌ [B(C₄H₄O₆)(OH)] + 2 H₂O", "what": "Exchange of hydroxide, oxide or water for C₄H₆O₆, to give B(III) with 1 × L-tartrate, at a net charge of 0", "ligand": {"name": "L-tartrate", "as_a_neutral_molecule": "C₄H₆O₆", "SMILES_without_its_movable_protons,_and_with_its_donors_numbered": "[O-:2]C(=[O:3])[C@H]([O-:1])[C@@H]([O-:6])C([O-:4])=[O:5]"}, "about": "An equilibrium in water at 25 °C and infinite dilution, of the sort that decides what wet etches, cleans and polishes dissolve and keep in solution. A complex here has one central atom, and is given in its lowest form found, with whatever number of bound waters that has. Ions and ligands are crossed to fill series, so many of these species would really precipitate, polymerise or react further, or form too slowly to be seen, and none of that is considered.", "series": ["Exchange of hydroxide, oxide or water for C₄H₆O₆, to give M(III) with 1 × L-tartrate, at a net charge of 0", "Exchange of hydroxide, oxide or water for L, with a charge of 0, to give B(III) with 1 × L, at a net charge of 0", "Exchange of hydroxide, oxide or water for C₄H₆O₆, to give B(III) with n × L-tartrate, at a net charge of 0", "Exchange of hydroxide, oxide or water for C₄H₆O₆, to give B(III) with 1 × L-tartrate, at a net charge of q"], "method": {"solvent": "There are two models of the water, both inside a continuum. The fuller one gives each solute 12 explicit outer waters, beyond any that are bound to its centre. The other has no outer waters. The continuum has no hydrogen bonds, and hydrates small or highly charged ions too weakly, so without outer waters a reaction that neutralises charge is often too favourable by many powers of ten.", "structures": "The learned potential OrbMol-v2, with a cheap continuum and corrections from DFT, searched the number of bound waters, the donors, the protons' places, the shape and the conformation. The lowest forms were then relaxed in B3LYP-D4 by PySCF, in C-PCM water with SMD's radii, with def2-SVP on H to F, def2-TZVP on heavier atoms (less the main groups' f functions), and diffuse functions on N, chalcogens and halogens. They were ranked by their free energy in ωB97M-V, the main method, less 8 kJ/mol for each bound water, which is our estimate of its gain from outer waters. The lowest was given outer waters, as were any close second and any likely form with one or two more bound waters, which may last only among outer ones. The lowest of those was then taken, by that method and the potential's vibrations, or by DFT's own where those were in doubt. It's used in every method. The model with no outer waters uses the form from which that cluster was begun, which needn't be its own lowest. Except under its clusters, a species is described below as it is with no outer waters.", "outer_waters": "The learned potential searched about 250 arrangements of the outer waters on that form, and B3LYP-D4 relaxed the whole of the likeliest cluster in which the solute keeps its protons and ligands. Its vibrations are from one-sided differences of DFT's forces, less the potential's estimate of their anharmonic error. A solute X has the chemical potential of X(H₂O)₁₂, less that of (H₂O)₁₂ at a twelfth of the liquid's concentration. One minimum so stands for the liquid's many arrangements. Bound waters may come off as it relaxes, which leaves more than 12 outer ones, and those further ones are subtracted at water's own chemical potential. The solute's conformation isn't searched again among the waters, so it may keep an inner hydrogen bond that they would really open. A free ligand, or an ion with only water's ligands, usually has the mean of two or three independent searches. Any CCSD(T) value with outer waters is ωB97M-V's, plus what CCSD(T) changes in the reaction without them, in which each proton is for this counted as H₃O⁺ less H₂O. There is none if a species has another form among the waters.", "free_energies": "All methods share the terms for nuclear motion: a rigid rotor with B3LYP-D4's unscaled harmonic vibrations, from differences of its forces, with Grimme's free-rotor entropy for modes under about 100 cm⁻¹. Small imaginary wavenumbers, which waters' nearly free turns often give, count as real. The terms include the spin's multiplicity and the symmetry number, which for a complex and its clusters is that of its donors on the nearest ideal polyhedron, halved if it's chiral and its ligand isn't. A linear complex has the whole molecule's, if that is larger. Other forms, conformers and orbital degeneracy aren't counted. Solutes are at 1 mol/L, and water is the pure liquid.", "energies": "Final energies are single points by PySCF, in the def2-TZVPD basis with density fitting, in SMD's continuum of water at 25 °C, with SMD18's radii for Br and I and at least 2 Å for each metal. Elements past Kr have def2's scalar-relativistic core potentials, and there is no other relativity, no spin–orbit coupling and no counterpoise correction. The second continuum is C-PCM, with 1.2 times the van der Waals radii (1.32 Å for H, and at least 2.4 Å for metals) and no surface tensions. The values in a vacuum are on the same structures. There most ions with two or more negative charges don't bind their last electrons, which only the basis holds in. CCSD(T) is a composite estimate of its basis limit in a vacuum, with ωB97M-V's solvation energy added: Hartree–Fock in quadruple zeta, MP2's correlation extrapolated from triple and quadruple zeta (both by PySCF), and Psi4's DLPNO-CCSD(T) less its local MP2 in triple zeta, with its normal cut-offs, but for a tight one on pairs and looser ones on triples. The bases are jun-cc-pV(n+d)Z for H, B to F and Al to Cl, cc-pwCVnZ for the d block, and aug-cc-pwCVnZ less its highest diffuse shell for the heavier p block, with core potentials from Cu on. The d block's outer cores and the heavier p block's d shells are correlated, and other cores are frozen. On 14 small reactions of ours, the local approximation was 0.014 eV (0.6% of their mean size) from canonical CCSD(T) on average, and at most 0.04 eV (3%), and bound every complex a little too weakly.", "water": "With outer waters, a water molecule's chemical potential is the step from (H₂O)₁₂ to (H₂O)₁₃, by the means of about 16 searches of each. Without them, it's that of one molecule in the continuum, at 55.34 mol/L.", "properties": "Charges, spins and Wiberg's bond orders are of ωB97M-V's orbitals in SMD, in intrinsic atomic orbitals that are built on the free atoms' Hartree–Fock orbitals. The frontier levels are that calculation's too, where the lowest empty one is often a diffuse state, and the dipole is about the centre of mass.", "tests": "Of 464 species that were searched again with twice the starts, 13 came out over 14 kJ/mol lower with outer waters, which is 2.5 powers of ten in a constant, and 13 as much higher. The largest fall was 25 kJ/mol. Of 925 searches of outer waters on ions that had several, 1 ended over 25 kJ/mol above their middle one, or the lower of two. Such a stray is left out, but wouldn't be noticed in a complex with a ligand, which nearly always has only one. In 189 reactions with no outer waters, ωB97M-V/def2-QZVPPD was 2.9 kJ/mol from the main method on average (4.2% of their free energies' mean size). In 189 reactions with no outer waters, ωB97M-V by Psi4 was 0.9 kJ/mol from the main method on average (1.3% of their free energies' mean size).", "runs": "The runs below include those on rival forms, whose warnings needn't apply to the forms that are used."}, "free_energy's_parts_kJ_per_mol": {"ωB97M-V energy in a vacuum": 65.5, "ωB97M-V SMD solvation": -32.6, "B3LYP-D4 nuclear motion, with spin and symmetry": -17.2, "total with no outer waters": 15.7, "ωB97M-V change to the model with outer waters": -5.7, "total with 12 outer waters": 10.1}, "species": [{"species": "[B(OH)₃]", "spin": "singlet", "coordination_number": 3, "shape": "trigonal planar", "bonds_to_the_centre": [{"donor": "OH", "B3LYP-D4_lengths_Å": [1.371, 1.371, 1.371], "ωB97M-V_bond_orders": [0.99, 0.99, 0.99]}], "ωB97M-V_charges_e": {"B": 1.02, "OH, on average": -0.34}, "most_positive_proton": {"on": "O", "ωB97M-V_charge_e": 0.425, "B3LYP-D4_bond_length_Å": 0.969}, "ωB97M-V_levels_eV": {"highest filled": -11.843, "lowest empty": 0.612}, "ωB97M-V_dipole_D": 0.02, "ωB97M-V_SMD_solvation_energy_kJ_per_mol": -45.9, "CCSD_T1_diagnostic": 0.0114, "B3LYP-D4_zero_point_energy_kJ_per_mol": 124.5, "B3LYP-D4_symmetric_stretch_of_the_bonds_to_the_centre_cm⁻¹": 874, "symmetry_number": 6, "searched": {"relaxations by the learned potential": 264, "constitutions ranked by DFT": 4, "forms that DFT began to relax": 2}, "its_clusters_with_outer_waters": [{"hydrogen_bonds_given_to_the_outer_waters": 3, "hydrogen_bonds_taken_from_them": 3, "ωB97M-V_charge_on_them_e": 0.08, "B3LYP-D4_bonds_to_the_centre_Å": {"OH": [1.368, 1.369, 1.375]}, "ωB97M-V_chemical_potential_less_that_with_no_outer_waters_kJ_per_mol": 17.7}, {"hydrogen_bonds_given_to_the_outer_waters": 3, "hydrogen_bonds_taken_from_them": 3, "ωB97M-V_charge_on_them_e": 0.08, "B3LYP-D4_bonds_to_the_centre_Å": {"OH": [1.372, 1.372, 1.373]}, "ωB97M-V_chemical_potential_less_that_with_no_outer_waters_kJ_per_mol": 13.8}, {"hydrogen_bonds_given_to_the_outer_waters": 3, "hydrogen_bonds_taken_from_them": 3, "ωB97M-V_charge_on_them_e": 0.09, "B3LYP-D4_bonds_to_the_centre_Å": {"OH": [1.368, 1.373, 1.374]}, "ωB97M-V_chemical_potential_less_that_with_no_outer_waters_kJ_per_mol": 15.5}]}, {"species": "C₄H₆O₆", "spin": "singlet", "the_ligands'_movable_protons_are_on": {"carboxyl O": 2, "alcohol O": 2}, "most_positive_proton": {"on": "O", "ωB97M-V_charge_e": 0.438, "B3LYP-D4_bond_length_Å": 0.977}, "ωB97M-V_most_negative_donor's_charge_e": -0.63, "ωB97M-V_levels_eV": {"highest filled": -10.452, "lowest empty": 0.773}, "ωB97M-V_dipole_D": 5.71, "ωB97M-V_SMD_solvation_energy_kJ_per_mol": -78.4, "CCSD_T1_diagnostic": 0.0147, "B3LYP-D4_zero_point_energy_kJ_per_mol": 299.2, "symmetry_number": 1, "searched": {"relaxations by the learned potential": 220, "constitutions ranked by DFT": 1, "forms that DFT began to relax": 5}, "its_clusters_with_outer_waters": [{"hydrogen_bonds_given_to_the_outer_waters": 3, "hydrogen_bonds_taken_from_them": 6, "ωB97M-V_charge_on_them_e": 0.05, "ωB97M-V_chemical_potential_less_that_with_no_outer_waters_kJ_per_mol": 4.9}, {"hydrogen_bonds_given_to_the_outer_waters": 4, "hydrogen_bonds_taken_from_them": 5, "ωB97M-V_charge_on_them_e": 0.13, "ωB97M-V_chemical_potential_less_that_with_no_outer_waters_kJ_per_mol": 5.6}, {"hydrogen_bonds_given_to_the_outer_waters": 3, "hydrogen_bonds_taken_from_them": 4, "ωB97M-V_charge_on_them_e": 0.14, "ωB97M-V_chemical_potential_less_that_with_no_outer_waters_kJ_per_mol": -3.9}]}, {"species": "[B(C₄H₄O₆)(OH)]", "spin": "singlet", "coordination_number": 3, "shape": "trigonal planar", "bonds_to_the_centre": [{"donor": "alcohol O of C₄H₄O₆", "B3LYP-D4_lengths_Å": [1.38, 1.381], "ωB97M-V_bond_orders": [0.93, 0.92]}, {"donor": "OH", "B3LYP-D4_lengths_Å": [1.348], "ωB97M-V_bond_orders": [1.07]}], "ωB97M-V_charges_e": {"B": 0.98, "C₄H₄O₆": -0.7, "OH": -0.28}, "the_ligands'_movable_protons_are_on": {"carboxyl O": 2}, "most_positive_proton": {"on": "O", "ωB97M-V_charge_e": 0.437, "B3LYP-D4_bond_length_Å": 0.977}, "ωB97M-V_levels_eV": {"highest filled": -10.617, "lowest empty": 0.651}, "ωB97M-V_dipole_D": 6.22, "ωB97M-V_SMD_solvation_energy_kJ_per_mol": -95.3, "CCSD_T1_diagnostic": 0.0147, "B3LYP-D4_zero_point_energy_kJ_per_mol": 297.8, "symmetry_number": 2, "searched": {"relaxations by the learned potential": 264, "constitutions ranked by DFT": 23, "forms that DFT began to relax": 9}, "other_forms": [{"form": "[B(C₄H₄O₆)(OH)(H₂O)]", "spin": "singlet", "shape": "tetrahedral", "donors": {"carboxyl O of C₄H₄O₆": 1, "alcohol O of C₄H₄O₆": 1, "OH": 1, "H₂O": 1}, "the_ligands'_movable_protons_are_on": {"alcohol O": 1, "carboxyl O": 1}}, {"form": "[B(C₄H₅O₆)(OH)₂]", "spin": "singlet", "shape": "trigonal planar", "donors": {"alcohol O of C₄H₅O₆": 1, "OH": 2}, "the_ligands'_movable_protons_are_on": {"carboxyl O": 2, "alcohol O": 1}}], "B3LYP-D4_harmonic_wavenumbers_cm⁻¹": "36 43 46 97 173 176 301 320 331 415 435 450 521 541 607 635 660 669 720 726 804 888 917 968 981 1001 1118 1120 1168 1176 1235 1276 1294 1321 1361 1413 1420 1473 1776 1782 3109 3112 3690 3690 3802", "B3LYP-D4_atoms_Å": "B 0.000 0.000 0.000; O -0.702 -0.233 3.451; C 0.044 0.696 3.226; O 0.776 1.316 4.144; C 0.271 1.300 1.845; O -0.666 0.788 0.917; C 1.673 0.893 1.252; O 1.366 0.001 0.198; C 2.438 2.103 0.725; O 2.594 2.353 -0.450; O 2.904 2.844 1.724; H 0.162 2.391 1.928; H 2.304 0.391 2.000; O -0.572 -0.707 -0.995; H 0.647 0.900 5.019; H 3.367 3.630 1.377; H -1.540 -0.649 -1.021", "forms_compared_with_outer_waters": {"about": "Each is from its own search, and as DFT left it. Their free energies are by ωB97M-V and the learned potential's vibrations, and are unsure by about 10 kJ/mol. ", "forms": [{"form": "[B(C₄H₄O₆)(OH)]", "spin": "singlet", "shape": "trigonal planar", "donors": {"alcohol O of C₄H₄O₆": 2, "OH": 1}, "the_ligands'_movable_protons_are_on": {"carboxyl O": 2}, "free_energy_kJ_per_mol": 0}, {"form": "[B(C₄H₄O₆)(OH)(H₂O)]", "spin": "singlet", "shape": "tetrahedral", "donors": {"carboxyl O of C₄H₄O₆": 1, "alcohol O of C₄H₄O₆": 1, "OH": 1, "H₂O": 1}, "the_ligands'_movable_protons_are_on": {"alcohol O": 1, "carboxyl O": 1}, "free_energy_kJ_per_mol": 1}]}, "its_clusters_with_outer_waters": [{"hydrogen_bonds_given_to_the_outer_waters": 3, "hydrogen_bonds_taken_from_them": 6, "ωB97M-V_charge_on_them_e": 0.17, "B3LYP-D4_bonds_to_the_centre_Å": {"alcohol O of C₄H₄O₆": [1.383, 1.389], "OH": [1.342]}, "ωB97M-V_chemical_potential_less_that_with_no_outer_waters_kJ_per_mol": -5.9}], "the_first_cluster's_B3LYP-D4_atoms_Å": "B 0.000 0.000 0.000; O -1.944 -0.513 2.836; C -1.120 0.377 3.057; O -0.736 0.771 4.229; C -0.440 1.139 1.923; O -0.957 0.744 0.667; C 1.094 0.818 1.829; O 1.205 -0.019 0.690; C 1.932 2.084 1.662; O 2.492 2.364 0.612; O 1.955 2.796 2.758; H -0.624 2.211 2.087; H 1.456 0.288 2.721; O -0.183 -0.631 -1.170; H -1.186 0.264 5.044; H 2.474 3.682 2.679; H -1.162 -0.716 -1.444; O -1.735 -0.380 6.219; H -2.368 0.237 6.666; H -2.283 -1.115 5.850; O 1.190 -2.987 -1.639; H 0.744 -2.110 -1.580; H 1.877 -2.892 -2.316; O -3.841 -0.492 0.713; H -4.447 -1.193 0.995; H -3.130 -0.487 1.387; O -0.748 -4.914 -1.897; H -0.016 -4.251 -1.853; H -0.511 -5.503 -2.629; O -3.123 -2.198 4.714; H -2.724 -3.077 4.632; H -2.736 -1.672 3.979; O 3.253 5.017 2.679; H 3.628 5.046 1.761; H 2.650 5.775 2.737; O 1.634 -2.870 1.116; H 1.679 -1.897 1.156; H 1.621 -3.044 0.148; O 4.143 4.559 0.161; H 3.773 5.100 -0.554; H 3.559 3.769 0.216; O -2.683 -0.910 -1.761; H -3.131 -0.784 -0.890; H -2.827 -1.862 -1.993; O -1.192 -2.959 1.379; H -0.211 -2.952 1.327; H -1.420 -2.109 1.793; O -3.051 -3.542 -2.438; H -2.234 -4.065 -2.231; H -3.750 -3.943 -1.901; O -3.407 1.400 7.461; H -3.917 1.003 8.185; H -4.078 1.760 6.860"}], "run_times": ["a search by a learned potential (OrbMol-v2, with a cheap continuum), with single points by B3LYP-D4 in C-PCM water in PySCF, 2 runs (3 to 7 atoms): 18 to 67 s each on 8 vCPUs (AMD EPYC).", "relaxation of the likeliest forms by B3LYP-D4 in C-PCM water, in PySCF, 2 runs (3 to 7 atoms): 17 to 40 s each on 4 vCPUs (AMD EPYC).", "a search by a learned potential (OrbMol-v2, with a cheap continuum), with single points and forces by B3LYP-D4 in C-PCM water in PySCF (10 atoms): 71 s on 8 vCPUs (AMD EPYC).", "vibrations by B3LYP-D4 in C-PCM water, in PySCF, 2 runs (3 to 7 atoms): 5 to 39 s each on 4 vCPUs (AMD EPYC).", "def2-TZVPD single points in PySCF, in four functionals in SMD water, and in ωB97M-V also in C-PCM and a vacuum, 11 runs (3 to 20 atoms): 11 to 755 s each on 4 vCPUs (AMD EPYC, Intel Xeon).", "a search for forms with more bound waters by a learned potential (OrbMol-v2, with a cheap continuum), with single points by B3LYP-D4 in C-PCM water in PySCF (10 atoms): 23 s on 8 vCPUs (AMD EPYC).", "a search of outer waters by a learned potential (OrbMol-v2, with a cheap continuum), 8 runs (43 to 56 atoms): 538 to 1,247 s each on 32 vCPUs (AMD EPYC, Intel Xeon).", "relaxation with outer waters by B3LYP-D4 in C-PCM water, in PySCF, 8 runs (43 to 56 atoms): 279 to 1,596 s each on 16 vCPUs (AMD EPYC, Intel Xeon).", "vibrations with outer waters by B3LYP-D4 in C-PCM water, in PySCF, 11 runs (43 to 53 atoms): 958 to 1,977 s each on 32 vCPUs (AMD EPYC, Intel Xeon).", "def2-TZVPD single points in PySCF, in three functionals in SMD water, 3 runs (43 atoms): 969 to 1,005 s each on 8 vCPUs (AMD EPYC, Intel Xeon).", "a search by a learned potential (OrbMol-v2, with a cheap continuum), with single points by B3LYP-D4 in C-PCM water in PySCF (16 atoms): 230 s on 16 vCPUs (AMD EPYC).", "relaxation of the likeliest forms by B3LYP-D4 in C-PCM water, in PySCF, 2 runs (16 to 23 atoms): 200 to 736 s each on 8 vCPUs (AMD EPYC, Intel Xeon).", "vibrations by B3LYP-D4 in C-PCM water, in PySCF, 4 runs (16 to 20 atoms): 182 to 478 s each on 16 vCPUs (AMD EPYC, Intel Xeon).", "def2-TZVPD single points in PySCF, in three functionals in SMD water, 3 runs (52 atoms): 994 to 1,033 s each on 16 vCPUs (AMD EPYC, Intel Xeon).", "a search by a learned potential (OrbMol-v2, with a cheap continuum), with single points and forces by B3LYP-D4 in C-PCM water in PySCF (23 atoms): 514 s on 16 vCPUs (Intel Xeon).", "def2-TZVPD single points in PySCF, in three functionals in SMD water, 2 runs (53 to 56 atoms): 812 to 1,056 s each on 32 vCPUs (AMD EPYC, Intel Xeon)."]}